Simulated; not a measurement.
{"formula": "NdCd", "space_group": "Pm-3m", "property": "Bader charges", "method": {"name": "r²SCAN, with Bader's analysis of the density", "program": "our DFT code", "known_error": "In our tests on ten compounds of lanthanides with 4f in the core, our DFT code's charge on the lanthanide was 0.03 to 0.08 e higher than VASP's, and no other element's differed by more."}, "notes": ["A Bader charge is not an oxidation state: in a salt it's usually smaller, and in an alloy it also counts how the atoms share the space.", "Our own script averages the atoms' charges, and gives any maximum of the density on a bond between two like atoms of a non-metal or metalloid to those atoms.", "Electrons between the atoms, as in an electride, count as an atom's unless the density has a maximum there.", "The remaining notes are on the crystal's structure and ground state.", "Nd is calculated as trivalent, with its 4f electrons held in the core, so their moment and levels are left out. Its PAW file is pslibrary's, regenerated with an added f projector that was set by agreement with VASP."], "caution": "The crystal's structure or ground state is in some doubt; see the notes after the results.", "values": {"mean_charges_e": {"Nd": 1.15, "Cd": -1.15}, "mean_basin_volumes_Å3": {"Nd": 24.6, "Cd": 32.0}}, "structure": {"cell": {"a": 3.841}, "sites": [["Nd", "1a", 0, 0, 0], ["Cd", "1b", 0.5, 0.5, 0.5]], "relaxed_in": "r²SCAN", "starting_structure": "a calculated one from the Materials Project"}, "ground_state": {"method": "r²SCAN", "program": "our DFT code", "energy_above_hull_meV_per_atom": 0, "magnetic_order_without_4f_moments": "ferromagnetic"}, "notes_on_the_results": {"notes": ["The remaining notes are on the crystal's structure and ground state.", "An estimate puts this formula's other structure higher. It rests on a stored DFT result in VASP's r²SCAN, shifted by a fit to the scale of our DFT code's r²SCAN. Only the shift depends on a structure that a learned potential relaxed.", "DFT often gives a metal weak moments, outside its 4f shells, that the real one lacks, so this one's may not be real."]}, "run_times": {"this_property": ["Our DFT code, r²SCAN single point with Bader charges (2 atoms, 3,456 k-points, spin-polarised): 17 s on 4 vCPUs (AMD EPYC)."]}}